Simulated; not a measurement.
{"formula": "Rb2LiInBr6", "space_group": "Fm-3m", "property": "refractive index and optical absorption", "method": {"name": "r²SCAN+rVV10 by independent particles, moved to HSE06's gap, without excitons, local fields, phonons or spin–orbit coupling", "program": "dft", "known_error": "In our tests on 54 crystals with direct gaps over 1.2 eV, it missed the refractive index measured below the gap by 3% on average, while Abbe numbers were about a quarter too high, and absorption near the edge was often only half the measured."}, "notes": ["The onsets share the error of HSE06's gap. In our tests on 31 oxides and halides of Zn, Cd, Ga, In, Ge, Sn or Sb, HSE06's gap was nearly always narrower than the measured one, by 0.55 eV on average.", "The remaining notes are on the crystal's structure and ground state.", "The gap of a halide in r²SCAN+rVV10 is typically 25 to 35% too narrow, by our tests."], "caution": "Some of these results are doubtful; see the notes after them.", "values": {"refractive_index_at_long_wavelengths": 1.84, "electronic_permittivity": 3.39, "refractive_index_at_589_nm": 1.89, "abbe_number": 21, "onset_of_direct_absorption_at_1_per_μm_eV": 3.35, "onset_above_band_gap_eV": 0.49, "onset_of_direct_absorption_at_10_per_μm_eV": 4.11, "direct_absorption_at_589_nm_per_μm": 0, "efficiency_of_an_ideal_solar_cell_0.5_μm_thick_by_direct_absorption_percent": 1.7}, "structure": {"cell": {"a": 10.697}, "sites": [["Rb", "8c", 0.25, 0.25, 0.25], ["Li", "4a", 0, 0, 0], ["In", "4b", 0.5, 0.5, 0.5], ["Br", "24e", 0.2508, 0, 0]], "relaxed_in": "r²SCAN+rVV10", "starting_structure": "a calculated one from the Alexandria database"}, "ground_state": {"method": "r²SCAN+rVV10", "program": "dft", "energy_above_hull_meV_per_atom": 13, "magnetic_order": "none"}, "notes_on_the_results": {"notes": ["Every transition is moved up by 0.61 eV, which makes the least direct gap 2.86 eV, as in HSE06. That is also its band gap.", "The transition across r²SCAN+rVV10's least direct gap, at Γ, is forbidden or nearly so: its Kane energy 2|p|²/m is under 0.01 eV. The first transition at that point whose mean Kane energy is 1 eV or more lies 0.48 eV higher.", "Direct absorption that is under 1 per μm, but can still matter in a thick piece, begins at the least direct gap of 2.86 eV.", "Up to 10 eV, the mean ε₂, smoothed by 0.1 eV, has peaks of 1.2 at 4.3 eV, 4.0 at 7.4 eV and 5.6 at 9.4 eV.", "Sunlight (AM1.5G) offers 2.7 mA/cm² above the band gap of 2.86 eV, of which a film 500 nm thick on a mirror, with no reflection at its front, absorbs 0.7. With only the radiative loss of a perfect absorber with that gap, a film's efficiency would be 1.7%.", "Spin–orbit coupling, which is left out, narrows the band gap by 0.10 eV, and may move the onsets by as much.", "The remaining notes are on the crystal's structure and ground state.", "Another structure of this formula, one from Alexandria in space group P2_1/c, lies 7 meV per atom below the crystal."]}, "run_times": {"this_property": ["HSE06 single point with band energies (10 atoms, 3×3×3 k-mesh, bands at 3 k-points): 19 s on 16 vCPUs (Intel Xeon).", "r²SCAN+rVV10 single point with independent-particle optics (10 atoms, 4×4×4 k-mesh, 92 bands, k·p interpolation between the k-points): 41 s on 4 vCPUs (Intel Xeon).", "r²SCAN+rVV10 single point with independent-particle optics (10 atoms, 4×4×4 k-mesh, 1 k-point for the optics, 20 empty bands): 23 s on 4 vCPUs (Intel Xeon).", "Together these used 9.3 vCPU-minutes."]}}